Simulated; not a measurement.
{"fragment": "CH2OH", "formula": "CH3O", "covered_by": "CO*, 10 in the cell, or 9.0 a nm²", "face": "Mo(321)", "about": "Part of a network of reactions for the thermal atomic layer deposition of Mo on itself. The slab was cut from the crystal at rev-vdW-DF2's lattice (a = 3.149 Å), and is 8.2 Å thick, with its lowest 45% of atoms held. It has narrow (110) terraces, between close-packed steps. In rev-vdW-DF2's tests of this slab with Cl, CO and an adatom, a finer k-mesh than the energies' moved an energy of adsorption by up to 0.02 eV (0.9%), a wider cell (where the site was the same) by 0.010 eV (0.5%), and more held layers by 0.007 eV (0.4%), where the percentages are of those energies' mean size.", "method": "Plane-wave PAW DFT in our DFT code. rev-vdW-DF2 made the structures and vibrations, from starts that learned potentials proposed, and r²SCAN+rVV10, optB88-vdW and RPBE are single points on those structures. optB88-vdW is close kin to rev-vdW-DF2, so their agreement shows little. RPBE has no dispersion, so it binds large fragments too weakly, to the slab and to each other. A star marks what is adsorbed. Energies are electronic, with no zero-point energy unless they say so. PET-MAD ran with D3 dispersion. The slab is Mo66, with its lowest 30 atoms held, in a cell of 1.11 nm² by 25 Å, with a dipole correction. Its k-mesh is 2×2 shifted for structures and 3×3 for energies, which are extrapolated from a Gaussian smearing of 0.2 eV. Each energy had a search for lower electronic states. rev-vdW-DF2's also tested for a magnet, and the other methods have spin only where it found one. In a bond or a structure the slab's atoms are marked (s) and the layer's (l), and z is from the slab's highest atom under the layer alone. Atoms count as bonded within 1.22 times the sum of their covalent radii plus 0.1 Å, and hollows of different stacking aren't told apart. Wavenumbers are with the slab held still, so by the reduced mass the stretch of a bond to one of its atoms is too low, by up to about half where that atom is much the lighter. The layer is held still too, so the stretch of a heavy atom's bond to one of its light atoms can be several times too low. The layer's copies are spectators, and whatever the equation names is added to them. Every structure has that same count, which stay whole on the slab but are arranged anew, and its energy is taken against the layer alone, as its own search arranged it, which needn't be the lowest way. What is added can squeeze the spectators into the rest of a small cell, which can cost more than on a wide face at this coverage. Only a metal atom that is added, bare or in a complex, may bond to spectators, and not if one of its ligands is their like. Any other bond to one counts as another species, and so as another step. Whether such a layer would form, or last at a process's temperature, isn't tested here.", "the_layer_alone_in_rev-vdW-DF2": {"copies_by_their_bonds": {"C to 4 Mo; O to 1 Mo": 3, "C to 3 Mo; O to 2 Mo": 2, "C to 1 Mo": 2, "C to 2 Mo; O to 1 Mo": 1, "C to 3 Mo": 1, "C to 3 Mo; O to 1 Mo": 1}}, "known_errors": ["Against 9 binding energies of H, O and small molecules on Ru, Rh and Ir, derived from measurements, the mean absolute error was 0.33 eV (29% of the mean size) in rev-vdW-DF2, 0.49 (43%) in r²SCAN+rVV10, 0.33 (29%) in optB88-vdW and 0.29 (25%) in RPBE. In rev-vdW-DF2, all of them were too strong. RPBE's error is mostly that of NH₃ and two alkanes, which it binds too weakly or not at all. In rev-vdW-DF2, 7 differences between them of over 0.2 eV (0.61 on average) were 25% off, and 100% had the right sign. So rev-vdW-DF2 missed our pass mark (0.2 eV and 25%, with differences under 50% off and 85% right in sign). Trends between faces are barely tested. No measured case had a halogen, a precursor or a large ligand, or was on Mo or a compound.", "That check is of clean faces. Among spectators only two values were checked, water's binding among O on Ru and CO's barrier to burning among O on Rh (with 0.44 of a layer, against the measured 0.5), and the mean absolute error was 0.18 eV (20% of the mean size) in rev-vdW-DF2, 0.33 (37%) in r²SCAN+rVV10, 0.18 (21%) in optB88-vdW and 0.27 (30%) in RPBE. These are too few for a pass.", "A lower arrangement may exist. A fragment that is no step's reactant has seldom had such a start.", "Of 161 random states and tops on covered faces, a search twice as long from another seed found one lower by over 0.1 eV for 29 (18%), by 1.12 eV at most, and only a higher one for 25. It found one for 1 of the 2 that had none.", "In 14 random cases with no spin in the narrower cells, VASP's r²SCAN+rVV10 gave the saddles' heights over their two ends within 0.008 eV of this program's on average (1.0% of their mean size), and 0.04 eV at worst."], "search": "The learned potential PET-MAD relaxed 68 starts, and then 32 changes to the lowest. Some were set aside, as it bonded to a spectator (10 starts). Another learned potential relaxed the lowest again. DFT relaxed 5 of the proposed structures.", "reaction": "CH4(g) + H2O(g) → CH2OH* + 1.5 H2(g)", "its_energy_eV": {"covered": {"rev-vdW-DF2": 0.61, "r²SCAN+rVV10": 0.74, "optB88-vdW": 0.71, "RPBE": 1.98, "range": "1.37 eV, 136% of their mean size (0.13 eV without RPBE)", "signs": "agree"}, "clean": {"rev-vdW-DF2": 0.3, "r²SCAN+rVV10": 0.24, "optB88-vdW": 0.29, "RPBE": 0.98}}, "rise_from_the_clean_face_eV": {"rev-vdW-DF2": 0.31, "r²SCAN+rVV10": 0.5, "optB88-vdW": 0.43, "RPBE": 1.0, "range": "0.69 eV, 123% of their mean size (0.19 eV without RPBE)", "signs": "agree"}, "in_rev-vdW-DF2": {"bonded": "C to 3 Mo; O to 1 Mo", "bonded_on_the_clean_face": "C to 2 Mo; O to 1 Mo", "bonds_to_the_slab_Å": {"C1–Mo(s)": [2.34, 2.39, 2.69], "O4–Mo(s)": [2.18]}, "own_bonds_Å": {"C1–H2": 1.12, "C1–H3": 1.1, "C1–O4": 1.46, "O4–H5": 0.99}, "bader_charge_e": -0.3, "bader_charges_e": {"C1": -0.02, "H2": 0.06, "H3": 0.1, "O4": -1.05, "H5": 0.61}, "work_function_eV": {"the_layer_alone": 5.98, "with_it": 5.69}, "wavenumbers_cm-1": "203 218 289 332 369 423 751 869 1115 1196 1301 1336 2788 2961 3257", "to_the_nearest_spectators_Å": ["H5–O(l) 1.77", "H3–O(l) 2.29", "H2–C(l) 2.43"], "structure_Å": "C1 0.00 0.00 0.97; H2 -1.00 0.44 1.23; H3 -0.02 -0.99 1.46; O4 0.96 0.87 1.65; H5 1.65 0.28 2.05; Mo(s) -1.14 0.79 -0.98; Mo(s) 0.83 -0.90 -1.02; Mo(s) 1.73 1.67 -0.22; O(l) 2.76 -1.07 1.74; O(l) -1.26 -2.72 2.31; C(l) -2.73 -0.42 -0.23"}, "run_times": ["a search for a fragment's layers with the learned potential PET-MAD (110 atoms): 4,876 s on 16 vCPUs (AMD EPYC).", "anneals by molecular dynamics, and relaxations with a learned potential, and not DFT (86 atoms): 76 s on one shared H100.", "relaxations with a learned potential, and not DFT, 2 runs (86 to 91 atoms): 1 to 2 s each on one shared H100.", "rev-vdW-DF2 relaxation of a slab in our DFT code, 10 runs (86 to 91 atoms): 113 to 381 s each on 16 vCPUs (AMD EPYC, Intel Xeon).", "rev-vdW-DF2 single point on a slab in our DFT code, with a search for lower electronic states, 4 runs (86 to 91 atoms): 34 to 475 s each on 16 vCPUs (AMD EPYC, Intel Xeon).", "a search for a fragment's poses with the learned potential PET-MAD (71 atoms): 143 s on 16 vCPUs (AMD EPYC).", "a search for a fragment's poses among spectators with the learned potential PET-MAD (91 atoms): 529 s on 16 vCPUs (Intel Xeon).", "r²SCAN+rVV10 single point on a slab in our DFT code, with a search for lower electronic states, 2 runs (86 to 91 atoms): 186 to 206 s each on 16 vCPUs (AMD EPYC).", "optB88-vdW single point on a slab in our DFT code, with a search for lower electronic states, 2 runs (86 to 91 atoms): 91 to 185 s each on 16 vCPUs (AMD EPYC, Intel Xeon).", "RPBE single point on a slab in our DFT code, with a search for lower electronic states, 2 runs (86 to 91 atoms): 72 to 87 s each on 16 vCPUs (AMD EPYC, Intel Xeon).", "rev-vdW-DF2 force constants of an adsorbate by finite differences in our DFT code (91 atoms): 698 s on 16 vCPUs (Intel Xeon)."]}